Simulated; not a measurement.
{"formula": "Y3Mn3S8", "space_group": "R-3m", "property": "electric field gradients and quadrupole couplings", "method": {"name": "r²SCAN", "program": "dft", "known_error": "In our tests on 74 crystals, none a known magnet or with a U, 83 quadrupole couplings lay typically 10% from the measured ones, but small ones can be far off, and in four salts with nearly degenerate d orbitals Fe's Mössbauer splittings were mostly 1.6 to 3 times too large."}, "notes": ["The gradients are for atoms at rest. Vzz is the tensor's principal value of largest size. A coupling is the size of eQVzz/h, for the isotope's tabulated quadrupole moment Q (Stone, IAEA, INDC(NDS)-0833, 2021). A site's number counts its element's sites in the structure's order.", "The gradients are those of the magnetic state, whose order, uneven filling of the orbitals or slight distortion can give a site a gradient or an asymmetry that the structure's symmetry forbids. Where it makes a site's atoms differ, the largest is given. An NQR line leaves out the hyperfine field of that order, which would split it.", "The remaining notes are on the crystal's structure and ground state.", "Without a U, r²SCAN can turn an insulating sulfide or selenide with moments into a metal, as r²SCAN did GaV₄S₈ in our tests, though most such metals had no gap in HSE06 either.", "r²SCAN can give a metal moments that are too large, or that the real one lacks, and can choose the wrong order."], "caution": "Some of these results are doubtful; see the notes after them.", "values": {"sites": {"Y": {"Vzz_1e21_V_per_m2": 1.53, "asymmetry": 0.93}, "Mn1": {"Vzz_1e21_V_per_m2": 1.17, "asymmetry": 0.0, "Vzz_axis": "along c", "isotope": "55Mn", "quadrupole_coupling_size_MHz": 9.34, "highest_NQR_line_MHz": 2.8}, "Mn2": {"Vzz_1e21_V_per_m2": 0.67, "asymmetry": 0.0, "Vzz_axis": "along c (towards a neighbouring S)", "isotope": "55Mn", "quadrupole_coupling_size_MHz": 5.35, "highest_NQR_line_MHz": 1.61}, "S1": {"Vzz_1e21_V_per_m2": 3.47, "asymmetry": 0.0, "isotope": "33S", "quadrupole_coupling_size_MHz": 5.81, "highest_NQR_line_MHz": 2.91}, "S2": {"Vzz_1e21_V_per_m2": 7.67, "asymmetry": 0.48, "isotope": "33S", "quadrupole_coupling_size_MHz": 12.9, "highest_NQR_line_MHz": 6.67}}}, "structure": {"cell": {"a": 7.751, "c": 18.609}, "sites": [["Y", "9d", 0.5, 0, 0.5], ["Mn", "3a", 0, 0, 0], ["Mn", "6c", 0, 0, 0.3764], ["S", "6c", 0, 0, 0.2473], ["S", "18h", 0.1574, 0.8426, 0.0783]], "relaxed_in": "r²SCAN", "starting_structure": "a calculated one from the Alexandria database"}, "ground_state": {"method": "r²SCAN", "program": "dft", "energy_above_hull_meV_per_atom": 67, "magnetic_order": "ferromagnetic", "kind_of_order_is_decided_in_this_method": false}, "notes_on_the_results": {"notes": ["By Löwdin's projections, Mn1's d orbitals hold 5.26 electrons, and dxy + dx²−y² − (dxz + dyz)/2 − dz² is +0.01, with z along the axis of Vzz; Mn2's d orbitals hold 5.29 electrons, and dxy + dx²−y² − (dxz + dyz)/2 − dz² is +0.01, with z along the axis of Vzz. These counts move charge from anions to cations, so they compare only between sites with like neighbours, and to about 0.03 electron. A positive imbalance makes Vzz more positive, but uneven p orbitals, which aren't counted, often outweigh it.", "At Y, S1 and S2, a coarser mesh of k-points may change the gradient by up to a quarter, or by 0.04 × 10²¹ V/m² where it is small.", "Where the asymmetry is near 1, Vzz's sign and axis say little.", "The remaining notes are on the crystal's structure and ground state.", "The magnetic order is undecided, since the lowest states are too close to rank with confidence."]}, "run_times": {"this_property": ["r²SCAN single point with electric field gradients, 2 runs (14 atoms, spin-polarised): 12 s (7×7×7 k-mesh) and 53 s (676 k-points) on 16 vCPUs.", "r²SCAN single point (14 atoms, 400 k-points, spin-polarised): 18 s on 16 vCPUs (AMD EPYC).", "Together these used 22 vCPU-minutes."]}}